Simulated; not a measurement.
{"material": "amorphous SiO₂", "defect": "interstitial Li", "method": "These results are calculated by density functional theory, in the hybrid HSE06 unless a key names another functional. The film is modelled by 6 periodic cells, with no surface, which were chosen from 12 for a low energy, a wide gap and few dangling bonds. First the learned potential PET-MAD-S 1.6 quenched them from the melt at about 80 K/ps, with springs to keep hot anions from pairing. r²SCAN then aged each by keeping whichever of over 100 local disturbances lowered it, and r²SCAN+rVV10 relaxed it to zero stress. Plain r²SCAN then relaxed its atoms once more. Each site is a random hollow of a cell. The film only relaxes about the defect, and isn't melted or annealed with it, so an impurity that was there during growth may be bonded otherwise. The search can move the defect by a bond or more, and to another place at each charge. Our plane-wave PAW DFT code relaxed each charge at fixed volume and spin, first in r²SCAN (500 eV) from distorted starts and from the neighbouring charges' structures, and then in HSE06 (450 eV) from the best of those, at the k-point (¼, ¼, ¼), with Γ too for the band edges. Spin–orbit coupling and zero-point motion are left out. Charged cells have Kumagai and Oba's correction, and vertical levels that of Gake et al., both in our own code, with the film's dielectric constants from perturbation theory in r²SCAN, at Γ in one to three of its cells.", "known_error": "In our tests, mostly on vacancies, H and main-group guests in oxides and nitrides, a site's thermodynamic level in HSE06 moved by 0.05 eV in VASP at the same structures (root mean square), by 0.2 in a cell four times as large, and by 0.2 with 60% more starts, which moved a mean of six sites by 0.1. Most hardly moved, and a few by 1 eV or more. Those starts moved HSE06's vertical levels by 0.4 eV, and formation energies in both HSE06 and r²SCAN by 0.2, apart from two sites in Si₃N₄. Where we compared them, HSE06's gaps of such cells lay from about 1.5 eV under measured ones (SiO₂ and AlN) to about 1 over (Nb₂O₅), so whether a level near an edge is in a real film's gap isn't settled.", "check_against_measurements": "In HSE06, eleven vertical levels in amorphous oxides were 0.9 eV from measured absorption, photoemission and detrapping energies (root mean square), which misses our bar of 0.6, though an absorption also has the attraction that these leave out. The error in a change was 1.2 eV, against 2.1 for predicting none. HSE06's thermodynamic levels in two silicate glasses failed against redox potentials in melts: under 80% of pairs were in order, and changes were worse than predicting none. A melt compensates each charge and these cells don't, and the errors follow the defect's charge, by about 1 eV for each unit.", "warnings": ["Some of these results are doubtful; see the notes after them."], "definitions": "A level is the Fermi level at which two relaxed charges are equal in energy, whatever barrier lies between them. A vertical level keeps the atoms of its first charge, and has no attraction between electron and hole. Each method's edges are its own highest filled and lowest empty levels of the same cell with nothing added. They can be tail states, and they and the film's own traps can lie on the miscoordinated atoms that a fast quench leaves. U is the level at which a charge gains an electron less that at which it loses one. It is given only at sites where every carrier is on or beside the defect, and the spin on the Li changes in both steps with no bond between anions made or broken, so its mean needn't be the difference of the mean levels. A carrier counts as spread if under about half of it lies in a sphere of 15 atoms' volume. So small a cell can't hold a shallow, hydrogen-like state. A state with no unpaired electron is spin-restricted. Each method has its own state of each charge, which is the lowest that it found, except that one with a spread carrier has to be 0.7 eV lower to count, and one with a carrier trapped elsewhere 0.5 eV. Charges that weren't tried can be lower, as the film itself can trap further carriers. A bond is any contact within 0.45 Å of the covalent radii's sum that no third atom bridges at over 80°. Formation energies have the Fermi level at the method's own valence edge, and exchange atoms with bcc Li. They leave out what the glass itself gained, where undoing the defect shows a gain. If the Li held all the change, its formal valence would be the charge. An atom's spin or share is that in its Voronoi cell.", "charges_tried": ["+1", "0"], "site": "1 of 6", "place_angstrom": [3.24, 5.9, 5.78], "the_host_cells_atoms_by_number_of_bonds_in_r2scan": {"O": {"2": 72}, "Si": {"4": 36}}, "structure_before_relaxing_made_from_the_r2scan_host": {"lattice_angstrom": [[11.376, -0.183, 0.083], [-0.183, 11.779, 0.377], [0.083, 0.377, 11.96]], "positions_angstrom": {"O1": [1.97, 9.82, 11.91], "O2": [2.3, 9.64, 4.19], "O3": [10.48, 2.21, 10.49], "O4": [1.3, 4.61, 3.98], "O5": [5.87, 3.27, 6.01], "O6": [4.55, 8.43, 3.78], "O7": [4.61, 11.02, 4.01], "O8": [11.03, 9.3, 10.87], "O9": [1.16, 7.24, 3.78], "O10": [1.61, 10.75, 9.49], "O11": [3.93, 6.27, 11.7], "O12": [4.97, 10.13, 6.44], "O13": [10.45, 5.49, 7.13], "O14": [9.49, 6.19, 12.12], "O15": [6.29, 6.56, 4.25], "O16": [8.74, 8.62, 4.32], "O17": [3.85, 6.69, 9.14], "O18": [0.23, 9.35, 2.57], "O19": [5.28, 1.68, 1.22], "O20": [6.49, 10.69, 10.13], "O21": [9.2, 9.83, 6.56], "O22": [8.81, 4.47, 2.39], "O23": [4.32, 10.02, 8.95], "O24": [0.41, 2.1, 4.07], "O25": [6.4, 5.69, 6.76], "O26": [2.71, 11.08, 7.15], "O27": [5.01, 6.68, 1.91], "O28": [6.47, 3.86, 8.61], "O29": [10.86, 10.85, 0.69], "O30": [0.01, 9.15, 5.22], "O31": [6.12, 5.9, 10.27], "O32": [1.33, 6.48, 8.06], "O33": [1.57, 1.25, 7.79], "O34": [4.58, 4.18, 1.63], "O35": [8.68, 10.7, 11.4], "O36": [2.53, 0.57, 12.23], "O37": [7.26, 2.81, 3.79], "O38": [0.4, 1.68, 1.44], "O39": [8.39, 0.94, 9.36], "O40": [8.34, 3.88, 6.79], "O41": [9.13, 7.06, 2.36], "O42": [0.98, 3.34, 6.29], "O43": [11.14, 4.56, 11.08], "O44": [3.51, 9.99, 1.9], "O45": [5.22, 8.38, 10.73], "O46": [10.27, 3.97, 5.01], "O47": [10.62, 11.44, 3.35], "O48": [2.98, 8.46, 7.41], "O49": [6.85, 8.41, 2.46], "O50": [8.49, 4.7, 10.19], "O51": [8.59, 6.02, 5.35], "O52": [1.84, 8.19, 9.87], "O53": [10.85, 8.11, 7.69], "O54": [10.34, 6.46, 9.56], "O55": [6.0, 0.86, 5.24], "O56": [10.48, 1.89, 7.87], "O57": [2.49, 5.82, 1.98], "O58": [6.36, 3.37, 11.1], "O59": [7.77, 2.43, 1.17], "O60": [2.82, 2.29, 1.79], "O61": [9.56, 1.97, 2.91], "O62": [0.11, 10.85, 7.28], "O63": [9.08, 9.69, 2.03], "O64": [10.58, 11.65, 9.97], "O65": [0.95, 3.55, 8.92], "O66": [7.04, 0.82, 11.59], "O67": [11.23, 5.51, 2.11], "O68": [4.67, 2.54, 3.69], "O69": [4.29, 10.86, 11.42], "O70": [7.08, 10.49, 5.05], "O71": [1.66, 2.88, 11.32], "O72": [7.17, 8.11, 6.27], "Si73": [8.43, 8.43, 2.76], "Si74": [10.99, 1.27, 2.9], "Si75": [2.52, 7.44, 8.6], "Si76": [9.83, 5.47, 10.72], "Si77": [10.29, 10.69, 11.25], "Si78": [1.83, 1.63, 0.7], "Si79": [5.08, 9.95, 10.34], "Si80": [6.75, 4.14, 7.05], "Si81": [5.96, 2.37, 4.67], "Si82": [9.43, 4.84, 6.08], "Si83": [3.73, 9.78, 3.46], "Si84": [5.6, 11.08, 5.29], "Si85": [8.33, 2.94, 2.59], "Si86": [7.11, 6.62, 5.65], "Si87": [11.09, 6.58, 8.14], "Si88": [2.96, 10.51, 0.49], "Si89": [1.41, 11.43, 8.04], "Si90": [4.35, 2.66, 2.11], "Si91": [10.75, 9.39, 6.72], "Si92": [0.4, 3.38, 10.44], "Si93": [3.75, 9.9, 7.46], "Si94": [4.8, 6.82, 10.46], "Si95": [0.4, 3.55, 4.8], "Si96": [1.25, 9.54, 10.5], "Si97": [0.92, 8.83, 3.95], "Si98": [9.98, 1.26, 9.28], "Si99": [6.57, 1.88, 0.26], "Si100": [9.66, 5.68, 1.75], "Si101": [1.19, 5.85, 2.94], "Si102": [0.66, 2.57, 7.66], "Si103": [8.03, 9.31, 5.59], "Si104": [5.67, 7.51, 3.1], "Si105": [7.53, 11.69, 10.82], "Si106": [10.56, 10.31, 2.19], "Si107": [3.94, 5.63, 1.33], "Si108": [6.88, 4.48, 10.05], "Li109": [3.24, 5.9, 5.78]}}, "gap_in_hse06_ev": 7.56, "gap_in_r2scan_ev": 6.42, "levels": [{"charges": "+1/0", "above_valence_edge_in_hse06_ev": 6.77, "below_conduction_edge_in_hse06_ev": 0.79, "above_valence_edge_in_r2scan_ev": 5.8, "notes_on_hse06": ["Here the spin changes on the atoms beside the Li, and hardly on the Li itself."]}], "vertical_levels": [{"from_charge": "0", "to_charge": "+1", "above_valence_edge_in_hse06_ev": 3.75, "below_conduction_edge_in_hse06_ev": 3.82}], "states_in_hse06": [{"charge": "+1", "unpaired_electrons": 0, "lowest_of_the_charges_tried_at_fermi_levels": "below 6.77 eV", "formation_energy_in_r2scan_ev": -4.81, "correction_included_in_hse06_ev": 0.49, "bonds_of_the_added_Li": "O at 1.86, O at 1.97, O at 2.00 Å", "other_minima": [{"uncorrected_energy_over_this_in_hse06_ev": 0.11, "unpaired_electrons": 0}], "unpaired_electrons_tried_in_either_method": [0], "starts": {"HSE06": 2, "r²SCAN": 8}, "largest_force_ev_per_angstrom": 0.016, "relaxed_positions_of_atoms_that_moved_over_0.15_angstrom": {"O43": [11.16, 4.6, 10.93], "Li109": [1.75, 4.77, 7.54]}}, {"charge": "0", "unpaired_electrons": 1, "carriers": "on or beside the defect", "lowest_of_the_charges_tried_at_fermi_levels": "above 6.77 eV", "formation_energy_in_r2scan_ev": 0.99, "bonds_of_the_added_Li": "O at 1.85, O at 1.91, O at 1.93 Å", "atoms_with_most_spin": [{"atom": "Si102", "spin": 0.47, "from_the_added_atom_angstrom": 2.6, "bonds": "O at 1.65, O at 1.69, O at 1.74, O at 1.80 Å"}, {"atom": "O42", "spin": 0.17, "from_the_added_atom_angstrom": 1.9, "bonds": "Si at 1.65, Si at 1.80, Li at 1.85 Å"}], "unpaired_electrons_tried_in_either_method": [1], "starts": {"HSE06": 1, "r²SCAN": 15}, "largest_force_ev_per_angstrom": 0.02, "relaxed_positions_of_atoms_that_moved_over_0.15_angstrom": {"O24": [0.56, 2.18, 4.07], "O33": [1.44, 1.27, 7.71], "O35": [8.64, 10.61, 11.53], "O39": [8.32, 0.87, 9.5], "O42": [1.42, 3.57, 6.3], "O46": [10.45, 4.08, 5.04], "O56": [10.27, 1.75, 7.91], "O60": [2.87, 2.38, 1.63], "O61": [9.67, 2.08, 2.94], "O63": [9.1, 9.78, 2.18], "O65": [0.77, 3.5, 8.72], "O71": [1.63, 2.86, 11.17], "Si74": [11.1, 1.38, 2.91], "Si92": [0.35, 3.33, 10.3], "Si95": [0.58, 3.6, 4.88], "Si102": [0.41, 2.51, 7.34], "Si105": [7.5, 11.6, 10.94], "Li109": [1.88, 4.68, 7.71]}}], "notes_on_the_results": {"warnings": ["HSE06 often shares a hole between two O in silica, as at five of our six sites of Al there, where spin resonance finds it on one."]}}